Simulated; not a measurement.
{"material": "amorphous Al₄₅Sr₃₃Hf₂₂ oxide", "nominal_atomic_percent": {"Al": 18.4, "Hf": 9.0, "O": 59.1, "Sr": 13.5}, "how_its_cells_were_made": "The learned potential PET-MAD-S 1.6 cooled 6 melts of about 98 atoms (starting temperature 3800 to 4400 K) at 84 to 97 K/ps, with its pressure corrected to DFT's, to 45% of their starting temperature, and then to 300 K in a few ps. VASP, in r²SCAN+rVV10 without spin, then relaxed each glass's atoms and volume at 0 K. Springs kept the hot anions from pairing. So fast a quench leaves more disorder than a real glass has, and the composition may really crystallise or unmix.", "cell": "Number 1 of 6. One cell's values scatter about the glass's.", "atoms_in_the_cell": {"Al": 18, "Hf": 9, "O": 58, "Sr": 13}, "structure": {"method": "A learned potential's quench, last relaxed in r²SCAN+rVV10 by our DFT code.", "cubic_cell_side_angstrom": 11.139, "positions_angstrom": {"Al": [[5.69, 4.37, 2.3], [4.86, 0.67, 8.76], [10.52, 5.41, 6.87], [6.14, 8.19, 6.17], [10.84, 3.6, 1.97], [8.63, 2.98, 3.73], [9.11, 7.48, 6.09], [7.83, 3.71, 0.79], [4.43, 6.79, 8.37], [2.83, 0.13, 1.11], [5.92, 0.91, 5.51], [2.2, 1.85, 9.74], [3.21, 7.77, 5.97], [4.54, 6.44, 3.55], [7.35, 2.39, 9.28], [3.65, 1.97, 6.67], [0.34, 10.63, 10.27], [2.4, 4.51, 8.13]], "Hf": [[6.34, 9.11, 9.27], [8.4, 2.63, 6.76], [3.66, 2.05, 3.68], [10.5, 6.21, 0.8], [4.08, 9.7, 3.46], [0.28, 8.55, 4.43], [1.3, 8.55, 1.48], [8.7, 8.96, 0.37], [9.45, 0.73, 1.5]], "O": [[8.38, 8.63, 9.53], [7.45, 3.59, 2.6], [8.72, 1.52, 8.51], [3.25, 1.36, 8.43], [6.9, 9.31, 7.3], [2.61, 1.08, 5.56], [11.08, 1.94, 1.48], [4.95, 2.39, 5.22], [3.38, 6.4, 4.88], [4.12, 5.55, 2.11], [10.28, 3.71, 3.63], [6.89, 3.31, 7.78], [5.06, 8.04, 3.02], [1.43, 10.37, 0.52], [0.81, 4.86, 1.52], [3.09, 1.51, 0.08], [5.48, 0.01, 4.02], [1.81, 3.53, 9.5], [9.46, 4.41, 1.15], [10.78, 8.26, 0.32], [8.08, 3.71, 10.14], [10.53, 5.77, 10.08], [9.84, 10.7, 10.94], [2.29, 7.37, 0.37], [7.99, 3.75, 5.17], [8.32, 10.23, 1.92], [8.09, 1.85, 0.74], [5.07, 0.73, 7.02], [1.68, 8.63, 5.81], [9.89, 9.04, 5.83], [4.79, 2.81, 2.24], [1.07, 5.46, 7.39], [6.65, 9.41, 0.08], [2.24, 8.84, 3.29], [5.93, 5.39, 3.81], [0.67, 1.08, 9.63], [3.35, 3.66, 6.95], [4.63, 10.16, 9.21], [3.48, 5.54, 9.08], [0.15, 7.29, 2.76], [5.63, 7.32, 9.55], [2.77, 0.44, 2.85], [4.11, 10.05, 1.4], [7.58, 7.67, 5.21], [6.04, 1.38, 9.8], [9.26, 6.5, 7.53], [3.22, 7.87, 7.74], [10.05, 3.73, 7.15], [10.38, 6.43, 5.27], [0.49, 9.63, 8.85], [6.4, 4.82, 0.73], [7.65, 0.95, 5.81], [9.11, 1.31, 3.46], [8.6, 7.06, 1.09], [2.13, 3.16, 3.52], [5.53, 6.74, 6.98], [4.57, 8.87, 5.48], [10.88, 10.14, 3.46]], "Sr": [[7.95, 6.03, 9.54], [6.03, 0.51, 1.03], [10.47, 3.2, 9.63], [5.62, 4.55, 6.06], [9.35, 10.26, 8.02], [1.11, 7.31, 9.18], [2.99, 4.23, 0.54], [2.46, 10.25, 7.49], [1.3, 5.27, 4.06], [4.76, 7.59, 0.68], [8.31, 10.25, 4.29], [0.58, 1.27, 4.03], [8.23, 5.95, 3.41]]}}, "density": {"method": "The volume that VASP's r²SCAN+rVV10 gave after the learned potential's quench.", "known_error": "It was 4% from the measured density (root mean square) in 45 oxide glasses and dense films.", "g_per_cm3": 5.0}, "thermal_conductivity": {"method": "Calculated by the harmonic theory of Allen and Feldman, in r²SCAN+rVV10 without spin, by our plane-wave PAW DFT code. That relaxed the cell's atoms again at its volume, to 0.003 eV/Å, and found its force constants by perturbation theory, at 500 eV and Γ. They were interpolated to 4×4×4 wavevectors, with the long-ranged forces of the Born charges. A mode's diffusivity sums its couplings to the others by the heat flux, and we gave that sum's delta function a Gaussian's standard deviation of 1.2 meV, which is four spacings of the lower half of the modes. The modes have Bose–Einstein statistics, and the structure is frozen at every temperature. Anharmonicity, the long free paths of sound waves, any electrons' heat and a film's interfaces are left out.", "known_error": "It usually reads low, and it failed its check on films. For about 55 bulk oxide glasses at room temperature, it gave a median 0.8 of the measured value, and 0.65 to 1.1 for eight in ten. About a quarter of those were measured as diffusivities, which we multiplied by our own heat capacities. For 19 oxide and nitride films the median was 0.8 too, but that range was 0.5 to 1.6, and it predicted the changes between one laboratory's films no better than assuming none. In–Zn and In–Ga–Zn oxides read 0.45 to 0.75, and no oxide of Hf or Zr could be checked. Other temperatures are nearly unchecked, and the cold values can be much lower still, as Si₃N₄'s was at 100 K.", "cautions": ["Some of these results are doubtful; see the notes after them."], "at_300_k_w_per_m_k": 0.681, "along_x_y_and_z_at_300_k_w_per_m_k": [0.717, 0.673, 0.652], "by_temperature_w_per_m_k": {"100 K": 0.361, "150 K": 0.482, "200 K": 0.57, "250 K": 0.634, "300 K": 0.681, "400 K": 0.741, "500 K": 0.775, "600 K": 0.796}, "notes_on_the_results": {"cautions": ["In this cell, some interpolated modes away from Γ are imaginary, and are left out."]}}, "dielectric_response": {"method": "Perturbation theory in r²SCAN+rVV10 by our DFT code, on a shifted 2×2×2 mesh, with the ions' part from the harmonic modes at Γ. One soft mode can dominate that part in a cell.", "known_error": "These weren't themselves checked against measurements. In 356 oxide cells both constants were a median 2% above those of a method in VASP, whose static constant erred by about 25% against measured oxides. That one was 1.6 to 1.8 times too high for five of nine films with much La or Zr, and only 0.4 to 0.6 of the four highest measured constants, those of Nb₂O₅, SrTa₂O₆, LaLuO₃ and a bismuth borate.", "electronic_dielectric_constant": 3.11, "static_dielectric_constant": 14.5, "mean_born_charges_e": {"Al": 2.61, "Hf": 4.15, "O": -2.01, "Sr": 2.49}}, "run_times": ["r²SCAN+rVV10 relaxation, perturbation theory with a field and Allen–Feldman sums in our DFT code (98 atoms): 536 s on 16 vCPUs (AMD EPYC)."]}